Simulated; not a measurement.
{"material": "amorphous SiO₂/largely crystalline HfO₂ with an oxide layer of 50% Mo and 50% Yb", "family": "dipole layers between amorphous silica and largely crystalline hafnia", "design": {"dopant": "Yb", "codopant": "Mo", "share": 50}, "added_cations_1e14_per_cm2": {"Mo": 3.63, "Yb": 3.63}, "method": "Learned potentials made this structure. NEP89 quenched the two films, and PET-MAD relaxed them, and then, with every mass set to 25 u, melted the middle of the stack at 5000 K, held it at 3200 K for 4.5 ps, cooled it to 1400 K in 9 ps and then to 100 K, and relaxed it. r²SCAN in VASP at 420 eV (PAW, Γ point, dipole correction) then relaxed it for up to 12 steps, towards 0.12 eV/Å. Atoms tagged 0 stayed where the potentials put them, and those tagged 2 moved as one body. A threshold shift is the vacuum step of a blank, which is the same stack with a layer of HfO₂, less this stack's. The learned potential is poor for open 4f shells, so it melted Lu in place of Yb, and only the DFT relaxation tells the two apart. There Yb is trivalent, with its 4f electrons held in the core, so their levels are left out of the gap. Our DFT code has no PAW file of Eu, Gd or Yb with 4f in the core, so VASP calculated these cells. The undoped ones are our DFT code's.", "check_against_measurements": "This method missed its check: for six elements, differences between mean shifts were 0.32 V off, where 0.25 was allowed and predicting no change gives 0.44. That supports a large change's direction, and not its size. The other quantities are unchecked. No measured shift was compared for Mo. No measured shift was compared for Yb.", "limits": "There is no silicon channel, gate metal or fixed charge, and the layer was put at the interface by hand. The potentials have no explicit long-range electrostatics. PET-MAD's energies favour large dipoles more than r²SCAN's do, so it probably exaggerates differences between layers. The slab's free faces can set its gap. The melt's height is fixed by an assumed volume for each oxide, which the added thickness mostly repeats.", "note": "This is one small glass. Its step scatters from glass to glass by 0.6 to 1.2 V, depending on the layer, so only the mean of many is a prediction. A state's shares are of its weight inside VASP's PAW spheres, and another division would give other shares.", "zero_of_the_shifts": "The blank only adds HfO₂ to HfO₂, which should shift nothing, yet its vacuum step lies 0.26 ± 0.05 V from that of the stack with no layer, for an unknown cause. So the zero of these shifts is unsure by about that much, and those from the blank were mostly more negative than the measured ones. This layer's mean shift is negative from the blank and positive from the stack with no layer, so the calculation doesn't show which way it moves a threshold.", "threshold_shift_of_all_cells_V": {"mean": -0.118, "standard_error": 0.078, "cells": 128, "mean_from_the_stack_with_no_layer": 0.147}, "r2SCAN": {"vacuum_step_hafnia_less_silica_eV": -0.611, "slab_gap_eV": 1.737, "highest_filled_state_shares": {"O": 0.94, "Si": 0.0, "Hf": 0.06, "Mo": 0.0, "Yb": 0.0}, "lowest_empty_state_shares": {"O": 0.24, "Si": 0.0, "Hf": 0.02, "Mo": 0.69, "Yb": 0.04}, "threshold_shift_V": -0.784, "largest_force_left_eV_per_angstrom": 0.23, "dopants": {"Mo": {"effective_coordination_number": 4.03, "oxygen_bond_angstrom": 1.792, "share_of_its_oxygens_on_Si": 0.19, "share_of_its_oxygens_on_Hf": 0.44}, "Yb": {"effective_coordination_number": 4.94, "oxygen_bond_angstrom": 2.185, "share_of_its_oxygens_on_Si": 0.4, "share_of_its_oxygens_on_Hf": 0.45}}, "Si_O_Si_bridges": 43, "oxygens_on_one_Si": 10, "O_O_bonds": 0}, "structure_from_the_learned_potentials": {"cell_angstrom": [10.5, 10.5, 30.0], "elements": "O O Si O Si O O O O O Si Si O O O O O O O Si O O Si O O O O O Si O O O O Si O Si O Si O O Si O O O Si O O O Si O Si Si Si Si Si O O O O O O O O O Si Si Si Si O Si O Si O O O Hf O O O O O O O Hf Hf O O O O O Hf Hf O O O O O O Hf Hf O O Hf O Hf O O Hf Hf O Hf Hf O O Hf O Hf O O Hf O O O O O O Hf O Hf O O Hf O O O Hf O Hf Hf O O Hf Hf O O O O O O Mo O O O Yb Mo Mo O O O O O Yb O Yb Yb O Mo O O O", "tags": "11101100100001111100010011001010101110101001101101000000001100000111111121221212111222211121221111211111122112211222122221212222112211121122211211111111111111111111111111", "positions_angstrom": [[0.934, 3.439, 11.631], [10.25, 4.012, 9.374], [1.895, 0.601, 9.53], [2.556, 7.418, 8.768], [9.849, 3.492, 15.523], [7.471, 9.925, 12.68], [2.048, 0.667, 7.941], [3.734, 3.728, 6.007], [1.606, 9.558, 9.906], [0.396, 8.59, 7.723], [4.088, 7.032, 8.418], [5.14, 9.681, 6.889], [4.251, 5.845, 7.33], [1.309, 3.517, 17.936], [5.001, 0.103, 12.08], [7.13, 4.25, 12.659], [0.142, 7.327, 9.91], [1.02, 6.044, 11.954], [7.866, 5.01, 7.618], [4.957, 4.532, 6.692], [5.914, 10.472, 8.09], [8.252, 10.5, 9.355], [1.022, 4.642, 8.581], [4.654, 8.32, 7.628], [6.694, 1.405, 10.781], [6.324, 8.823, 10.207], [7.579, 8.41, 7.919], [7.849, 2.363, 8.358], [10.472, 2.831, 10.469], [9.134, 9.117, 5.847], [8.577, 8.597, 16.119], [1.551, 3.405, 7.669], [7.119, 4.362, 10.005], [1.189, 8.236, 9.072], [4.853, 7.597, 14.413], [10.215, 6.828, 11.4], [4.373, 8.021, 11.936], [7.139, 3.821, 8.438], [3.172, 4.606, 12.26], [9.204, 5.132, 5.475], [1.892, 4.815, 11.373], [6.347, 9.361, 5.813], [3.873, 10.435, 6.216], [2.099, 4.972, 9.748], [6.542, 0.612, 12.191], [7.524, 7.031, 5.732], [6.599, 6.551, 11.623], [0.631, 1.51, 9.859], [2.306, 0.413, 6.357], [3.13, 1.193, 10.448], [7.704, 5.474, 6.07], [7.001, 9.549, 8.913], [0.225, 5.644, 5.863], [2.143, 3.384, 6.127], [7.676, 8.526, 6.294], [5.615, 3.677, 7.909], [6.231, 4.824, 5.663], [2.024, 1.841, 5.624], [4.89, 6.675, 9.745], [9.004, 2.275, 10.841], [0.423, 7.21, 5.407], [0.58, 5.734, 7.457], [1.295, 9.807, 5.692], [1.266, 4.502, 5.298], [0.193, 8.676, 6.132], [5.563, 7.563, 10.913], [7.472, 5.196, 11.359], [7.983, 1.537, 9.796], [9.004, 5.716, 11.338], [7.116, 3.223, 13.89], [3.684, 1.953, 13.162], [3.575, 0.883, 11.973], [9.13, 7.002, 22.867], [0.723, 8.861, 19.915], [7.38, 9.754, 24.64], [5.633, 8.466, 24.261], [9.76, 4.69, 16.629], [2.134, 4.482, 22.677], [3.975, 0.426, 21.089], [3.884, 2.072, 24.699], [6.288, 2.568, 20.291], [9.001, 6.539, 14.66], [9.322, 5.405, 19.16], [9.136, 3.223, 24.265], [0.382, 0.638, 23.166], [5.638, 4.474, 22.68], [0.386, 2.072, 24.694], [9.935, 9.974, 17.884], [0.406, 0.569, 21.038], [7.522, 0.657, 16.682], [9.131, 8.466, 24.259], [9.387, 10.113, 20.18], [3.877, 9.756, 24.635], [7.381, 7.314, 24.687], [5.907, 7.756, 19.741], [0.348, 3.36, 20.27], [3.578, 3.431, 19.822], [8.977, 1.441, 19.101], [7.382, 5.883, 23.161], [3.116, 2.506, 17.934], [6.03, 3.357, 15.11], [4.175, 9.975, 14.687], [5.465, 9.638, 20.474], [2.057, 6.039, 18.942], [4.053, 6.878, 19.267], [3.879, 7.316, 24.687], [3.882, 4.511, 24.632], [1.917, 4.444, 20.552], [2.198, 10.244, 20.362], [0.377, 9.757, 24.631], [3.88, 5.885, 23.161], [5.924, 4.121, 17.147], [7.414, 0.028, 20.717], [7.386, 2.07, 24.702], [3.882, 0.638, 23.173], [0.384, 4.513, 24.628], [0.186, 7.014, 19.476], [5.636, 9.724, 22.682], [2.132, 7.004, 22.863], [5.636, 3.22, 24.267], [2.135, 1.752, 22.878], [7.651, 6.349, 17.333], [5.632, 6.998, 22.87], [3.93, 7.35, 17.162], [2.129, 9.728, 22.677], [9.134, 4.477, 22.677], [2.135, 3.224, 24.263], [5.635, 1.749, 22.885], [6.91, 1.486, 18.822], [3.124, 2.308, 15.851], [9.132, 1.752, 22.881], [7.383, 0.635, 23.174], [0.649, 6.002, 21.074], [5.711, 5.333, 18.883], [3.86, 4.586, 17.201], [2.131, 8.468, 24.256], [3.886, 5.75, 20.97], [5.441, 4.235, 20.652], [0.381, 5.887, 23.155], [7.386, 4.51, 24.635], [9.126, 9.727, 22.68], [9.739, 3.428, 18.628], [7.525, 6.488, 19.448], [0.382, 7.317, 24.683], [5.233, 2.234, 17.469], [6.611, 1.723, 13.427], [9.909, 2.18, 16.592], [0.178, 7.029, 17.222], [3.516, 8.621, 19.981], [3.529, 8.908, 13.404], [2.408, 0.864, 18.748], [8.59, 3.218, 14.562], [7.621, 3.371, 17.968], [1.637, 5.263, 16.869], [9.258, 0.399, 16.568], [9.036, 6.897, 16.362], [5.661, 10.46, 18.751], [0.728, 3.76, 14.801], [9.881, 8.07, 12.324], [9.766, 10.465, 14.927], [8.823, 8.029, 19.718], [2.616, 3.564, 13.997], [2.94, 5.555, 15.024], [8.795, 8.842, 13.792], [4.882, 1.443, 15.231], [2.245, 8.051, 14.066], [4.365, 6.483, 15.653], [2.549, 10.186, 12.482], [5.918, 5.71, 15.775], [7.121, 5.482, 21.049]]}, "structure_after_r2SCAN": {"cell_angstrom": [10.5, 10.5, 30.0], "elements": "O O Si O Si O O O O O Si Si O O O O O O O Si O O Si O O O O O Si O O O O Si O Si O Si O O Si O O O Si O O O Si O Si Si Si Si Si O O O O O O O O O Si Si Si Si O Si O Si O O O Hf O O O O O O O Hf Hf O O O O O Hf Hf O O O O O O Hf Hf O O Hf O Hf O O Hf Hf O Hf Hf O O Hf O Hf O O Hf O O O O O O Hf O Hf O O Hf O O O Hf O Hf Hf O O Hf Hf O O O O O O Mo O O O Yb Mo Mo O O O O O Yb O Yb Yb O Mo O O O", "tags": "11101100100001111100010011001010101110101001101101000000001100000111111121221212111222211121221111211111122112211222122221212222112211121122211211111111111111111111111111", "positions_angstrom": [[0.939, 3.431, 11.621], [10.247, 4.009, 9.37], [1.878, 0.609, 9.524], [2.556, 7.418, 8.768], [9.834, 3.511, 15.392], [7.382, 9.884, 12.588], [2.048, 0.667, 7.941], [3.734, 3.728, 6.007], [1.608, 9.563, 9.9], [0.396, 8.59, 7.723], [4.088, 7.032, 8.418], [5.14, 9.681, 6.889], [4.251, 5.845, 7.33], [1.204, 3.703, 17.821], [4.949, 0.119, 12.0], [7.088, 4.252, 12.606], [0.15, 7.311, 9.896], [0.986, 6.025, 11.958], [7.866, 5.01, 7.618], [4.957, 4.532, 6.692], [5.914, 10.472, 8.09], [8.259, 10.49, 9.367], [1.022, 4.642, 8.581], [4.654, 8.32, 7.628], [6.669, 1.41, 10.73], [6.306, 8.827, 10.19], [7.579, 8.41, 7.919], [7.849, 2.363, 8.358], [10.464, 2.826, 10.466], [9.134, 9.117, 5.847], [8.204, 8.464, 15.943], [1.551, 3.405, 7.669], [7.105, 4.384, 9.988], [1.189, 8.236, 9.072], [4.872, 7.729, 14.279], [10.201, 6.828, 11.384], [4.309, 8.072, 11.859], [7.139, 3.821, 8.438], [3.185, 4.627, 12.232], [9.204, 5.132, 5.475], [1.889, 4.821, 11.372], [6.347, 9.361, 5.813], [3.873, 10.435, 6.216], [2.091, 4.98, 9.747], [6.489, 0.607, 12.13], [7.524, 7.031, 5.732], [6.576, 6.582, 11.628], [0.594, 1.494, 9.846], [2.306, 0.413, 6.357], [3.11, 1.253, 10.397], [7.704, 5.474, 6.07], [7.001, 9.549, 8.913], [0.225, 5.644, 5.863], [2.143, 3.384, 6.127], [7.676, 8.526, 6.294], [5.615, 3.677, 7.909], [6.231, 4.824, 5.663], [2.024, 1.841, 5.624], [4.899, 6.664, 9.732], [8.992, 2.275, 10.84], [0.423, 7.21, 5.407], [0.58, 5.734, 7.457], [1.295, 9.807, 5.692], [1.266, 4.502, 5.298], [0.193, 8.676, 6.132], [5.533, 7.58, 10.901], [7.446, 5.223, 11.338], [7.985, 1.533, 9.787], [8.977, 5.736, 11.312], [7.138, 3.192, 13.8], [3.751, 2.048, 13.084], [3.562, 0.973, 11.926], [8.903, 7.147, 22.599], [0.494, 8.975, 19.723], [7.153, 9.9, 24.372], [5.406, 8.611, 23.993], [9.597, 4.721, 16.457], [1.908, 4.627, 22.409], [3.744, 0.563, 20.838], [3.657, 2.217, 24.431], [6.159, 2.739, 20.141], [8.906, 6.478, 14.482], [9.135, 5.544, 18.926], [8.91, 3.368, 23.997], [0.155, 0.783, 22.898], [5.411, 4.619, 22.412], [0.159, 2.217, 24.426], [9.588, 9.909, 17.718], [0.176, 0.687, 20.79], [7.28, 0.795, 16.502], [8.904, 8.612, 23.991], [9.162, 10.176, 20.012], [3.651, 9.901, 24.367], [7.155, 7.46, 24.419], [5.708, 7.906, 19.47], [0.123, 3.5, 20.092], [3.398, 3.566, 19.619], [8.807, 1.486, 18.812], [7.155, 6.028, 22.892], [2.955, 2.615, 17.78], [6.133, 3.324, 15.075], [4.216, 10.088, 14.596], [5.228, 9.77, 20.232], [1.87, 6.208, 18.707], [3.857, 7.032, 19.046], [3.652, 7.462, 24.418], [3.655, 4.657, 24.364], [1.708, 4.593, 20.281], [1.967, 10.353, 20.155], [0.151, 9.902, 24.363], [3.654, 6.03, 22.892], [5.823, 4.313, 16.965], [7.184, 0.17, 20.477], [7.159, 2.215, 24.434], [3.656, 0.783, 22.905], [0.157, 4.658, 24.36], [-0.026, 7.142, 19.233], [5.409, 9.87, 22.414], [1.906, 7.15, 22.595], [5.41, 3.365, 23.999], [1.908, 1.897, 22.61], [7.362, 6.181, 17.109], [5.405, 7.144, 22.602], [3.788, 7.428, 16.966], [1.903, 9.873, 22.409], [8.908, 4.622, 22.409], [1.908, 3.369, 23.995], [5.408, 1.894, 22.617], [6.726, 1.636, 18.684], [3.124, 2.268, 15.745], [8.906, 1.898, 22.613], [7.157, 0.78, 22.906], [0.444, 6.128, 20.812], [5.465, 5.459, 18.683], [3.698, 4.715, 16.888], [1.904, 8.614, 23.988], [3.665, 5.892, 20.728], [5.22, 4.368, 20.422], [0.154, 6.032, 22.887], [7.16, 4.656, 24.367], [8.899, 9.873, 22.412], [9.556, 3.545, 18.457], [7.304, 6.601, 19.201], [0.156, 7.462, 24.414], [5.104, 2.45, 17.41], [6.618, 1.699, 13.362], [9.861, 2.241, 16.496], [-0.046, 7.106, 17.004], [3.311, 8.77, 19.742], [3.527, 9.018, 13.34], [2.192, 0.991, 18.542], [8.669, 3.168, 14.347], [7.479, 3.496, 17.837], [1.512, 5.411, 16.653], [9.036, 0.528, 16.501], [8.805, 6.815, 16.189], [5.436, 10.635, 18.533], [0.773, 3.826, 14.81], [9.861, 8.096, 12.274], [9.51, 10.476, 14.898], [8.6, 8.115, 19.52], [2.679, 3.595, 13.996], [2.747, 5.74, 14.775], [8.664, 8.785, 13.706], [4.991, 1.442, 15.33], [2.232, 8.198, 14.052], [4.201, 6.581, 15.427], [2.512, 10.311, 12.454], [5.698, 5.676, 15.414], [6.902, 5.64, 20.801]]}, "run_times": ["melt and quench of 2 cells with the learned potential PET-MAD, 64 runs (170 atoms): 2,215 to 4,688 s each on 4 vCPUs (AMD EPYC, Intel Xeon).", "r²SCAN relaxation in VASP, 128 runs (170 atoms): 1,305 to 7,396 s each on 16 vCPUs (AMD EPYC, Intel Xeon).", "HSE06 single point in VASP, 4 runs (170 atoms): 1,923 to 3,424 s each on 16 vCPUs (AMD EPYC, Intel Xeon)."]}